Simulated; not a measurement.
{"formula": "InGeO3", "space_group": "P-31m", "property": "elastic stiffness", "method": {"name": "r²SCAN, from the stresses under strains of about 1% with the atoms relaxed, at 0 K", "program": "dft", "known_error": "In our tests of r²SCAN on semiconductors and insulators without moments, the bulk modulus was typically 6% from the measured one (167 crystals), and the shear modulus 4%, mostly too high (57)."}, "notes": ["The constants are the independent ones, in Voigt's notation, with x along a and y in the plane of a and b.", "The first three moduli are a polycrystal's, as Hill's means of Reuss's and Voigt's bounds, and they give the sound speeds and the Debye temperature. The hydrostatic bulk modulus is a single crystal's, in the limit of zero pressure. The minimum conductivity is Cahill's estimate of what vibrations alone would carry in the same solid fully disordered, at high temperature, and isn't the crystal's.", "An elastically stable crystal can still have unstable vibrations.", "The remaining notes are on the crystal's structure and ground state.", "The gap of an oxide of Zn, Cd, In or tetravalent Sn in r²SCAN is often half the real one."], "values": {"bulk_modulus_GPa": 116, "shear_modulus_GPa": 47.7, "young_modulus_GPa": 126, "poisson_ratio": 0.32, "elastically_stable": true, "elastic_constants_GPa": {"C11": 223, "C12": 90.8, "C13": 71.5, "C33": 151, "C44": 33.5, "C15": -9.1}, "density_g_per_cm3": 5.36, "hydrostatic_bulk_modulus_GPa": 113, "bulk_modulus_bounds_GPa": [113, 118], "shear_modulus_bounds_GPa": [44.5, 50.9], "universal_anisotropy_index": 0.77, "bulk_over_shear_modulus": 2.42, "young_moduli_along_x_y_z_GPa": [168, 168, 119], "linear_compressibilities_along_x_y_z_per_TPa": [2.14, 2.14, 4.59], "longitudinal_sound_speed_km_per_s": 5.78, "transverse_sound_speed_km_per_s": 2.98, "mean_sound_speed_km_per_s": 3.34, "debye_temperature_K": 407, "minimum_lattice_thermal_conductivity_W_per_m_K": 1.1}, "structure": {"cell": {"a": 5.316, "c": 5.959}, "sites": [["In", "2c", "1/3", "2/3", 0], ["Ge", "2e", 0, 0, 0.2967], ["O", "6k", 0.317, 0, 0.1973]], "relaxed_in": "r²SCAN", "starting_structure": "a calculated one from the Alexandria database"}, "ground_state": {"method": "r²SCAN", "program": "dft", "energy_above_hull_meV_per_atom": 82, "magnetic_order": "none"}, "run_times": {"this_property": ["r²SCAN relaxation in a fixed cell for the elastic constants, 4 runs (10 atoms, 150 k-points, 5 steps): 10 to 13 s each on 16 vCPUs (AMD EPYC), summing to 46 s.", "r²SCAN relaxation in a fixed cell for the elastic constants (10 atoms, 150 k-points, 1 step): 11 s on 4 vCPUs (AMD EPYC).", "Together these used 13 vCPU-minutes."]}}